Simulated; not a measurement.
{"formula": "MgTaNi14", "space_group": "P4/mmm", "property": "magnetic ground state among collinear orders", "method": {"name": "r²SCAN", "program": "dft", "known_error": "On metals of V to Ni other than oxides and halides in our tests, it told rightly whether a magnet has a net moment or is an antiferromagnet in 82 of 96, made strong magnets' net moments 14% too large on average, and gave moments to 13 of 22 that have no magnetic order. Its competing phases and elements may have used any of our builds. Put on one zero, their energies agreed within 0.13 meV per atom in nine of ten, but about one magnetic run in fifty ended in another state."}, "notes": ["The moments are spins alone, and a site's is that within a sphere whose radius is about 0.4 of its atom's shortest bond.", "A label such as Ni1 counts that element's sites, in the structure's order.", "The values with spin–orbit coupling rest on a further run, with no atom moved and the spins started along c. All the others leave it out.", "Moments that are too large can reverse the polarisation's sign, as they do in iron.", "In our tests r²SCAN made most magnetic metals' net moments too large, a few by over half. A weak moment can be several times too large, and even a large one may not be real."], "caution": "Some of these results are doubtful; see the notes after them.", "structure": {"cell": {"a": 5.025, "c": 7.096}, "sites": [["Mg", "1a", 0, 0, 0], ["Ta", "1c", 0.5, 0.5, 0], ["Ni", "1b", 0, 0, 0.5], ["Ni", "1d", 0.5, 0.5, 0.5], ["Ni", "2e", 0, 0.5, 0.5], ["Ni", "2f", 0, 0.5, 0], ["Ni", "8r", 0.251, 0.251, 0.2611]], "relaxed_in": "r²SCAN", "starting_structure": "a calculated one from the Alexandria database"}, "values": {"magnetic_order": "ferromagnetic", "kind_of_order_is_decided_in_this_method": true, "net_moment_μB_per_formula_unit": 7.21, "magnetisation_T": 0.47, "site_moments_μB": {"Ta": -0.11, "Ni1": 0.85, "Ni2": 1.02, "Ni3": 0.77, "Ni4": 0.22, "Ni5": 0.54}, "spin_polarisation_at_fermi_level_percent": -78, "with_spin_orbit": {"sizes_of_spin_moments_μB": {"Ni": {"from": 0.22, "to": 1.0}}, "net_spin_moment_μB_per_formula_unit": 7.03}, "without_it_on_the_same_k_points": {"sizes_of_spin_moments_μB": {"Ni": {"from": 0.22, "to": 1.01}}, "net_spin_moment_μB_per_formula_unit": 7.06}, "list_of_orders": [{"order": "parallel spins", "energy_meV_per_magnetic_atom": 0}, {"order": "spins opposed in all of the Ni5–Ni5 pairs at 3.71 Å", "energy_meV_per_magnetic_atom": 6.4}, {"order": "no moments", "energy_meV_per_magnetic_atom": 66}]}, "ground_state": {"method": "r²SCAN", "program": "dft", "energy_above_hull_meV_per_atom": 43}, "notes_on_the_results": {"notes": ["By their coarse meshes of k-points, the list's energies can be several meV off.", "The polarisation is averaged over about 0.1 eV, and is negative since it favours the minority spin.", "This is the lowest state found from 11 collinear starts. The list's distances and energies, per magnetic atom, are from rougher runs with fewer k-points, on the structure relaxed from parallel spins. With the two compared states relaxed and with the full k-points, the best other state lies 6.7 meV per magnetic atom higher. The atoms that count as magnetic here are 6/7 of the Ni."]}}